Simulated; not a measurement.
{"formula": "NaNiPS4", "space_group": "I4/mcm", "property": "band gap", "method": {"name": "HSE06, without phonons or spin–orbit coupling, but for the values that name the coupling", "program": "dft", "known_error": "In our tests on eight compounds of Cr, Fe, Co or Ni without moments, HSE06's gap was always wider than the measured one, by 0.5 to 2.3 eV, about as much as it lay above plain r²SCAN's."}, "notes": ["Coordinates of k are in the reciprocal axes of the conventional cell."], "structure": {"cell": {"a": 7.324, "c": 11.822}, "sites": [["Na", "4a", 0, 0, 0.25], ["Ni", "4d", 0, 0.5, 0], ["P", "4b", 0, 0.5, 0.25], ["S", "16l", 0.1474, 0.6474, 0.1346]], "relaxed_in": "r²SCAN", "starting_structure": "a calculated one, made by putting other elements into a structure from the Materials Project or the Crystallography Open Database and relaxing it with the learned potential PET-OMat"}, "values": {"band_gap_eV": 2.61, "gap_type": "indirect", "valence_top_at": "zone-boundary point k = (0, 0, 1)", "conduction_bottom_at": "zone-boundary point k = (0.5, 0.5, 0)", "least_direct_gap_eV": 2.91, "least_direct_gap_at": "zone-boundary point k = (0.5, 0.5, 0)", "band_gap_with_spin_orbit_eV": 2.61}, "ground_state": {"method": "r²SCAN", "program": "dft", "energy_above_hull_meV_per_atom": 15, "band_gap_eV": 1.01, "magnetic_order": "none"}, "notes_on_the_results": {"notes": ["Spin–orbit coupling doesn't change the gap in r²SCAN on this structure, and so is taken not to change HSE06's."]}, "run_times": {"this_property": ["HSE06 single point with band energies (14 atoms, 75 k-points, bands at 4 k-points): 19 s on 16 vCPUs (AMD EPYC).", "r²SCAN+SOC single point with band energies (14 atoms, 32 k-points, with a search for the band edges over many further k-points): 20 s on 16 vCPUs (Intel Xeon).", "Together these used 10 vCPU-minutes.", "Of these, the runs added for a study of the band edges with spin–orbit coupling (methods run: r²SCAN+SOC) used 5.3 vCPU-minutes.", "A calculation may also rest on runs that weren't added for it."]}}